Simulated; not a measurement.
{"material": "amorphous SiO₂/largely crystalline HfO₂ with an oxide layer of 50% Mg and 50% W, at 3.6×10¹⁴ cations/cm²", "family": "thinner and thicker dipole layers between amorphous silica and largely crystalline hafnia", "design": {"dopant": "Mg", "codopant": "W", "share": 50, "cations": 4}, "added_cations_1e14_per_cm2": {"Mg": 1.81, "W": 1.81}, "method": "Learned potentials made this structure. NEP89 quenched the two films, and PET-MAD relaxed them, and then, with every mass set to 25 u, melted the middle of the stack at 5000 K, held it at 3200 K for 4.5 ps, cooled it to 1400 K in 9 ps and then to 100 K, and relaxed it. r²SCAN at 500 eV (PAW, Γ point, dipole correction) then relaxed it for up to 12 steps, towards 0.12 eV/Å. Atoms tagged 0 stayed where the potentials put them, and those tagged 2 moved as one body. The undoped stacks' and crystalline oxides' values were calculated beforehand in the DFT code, with the same PAW files. A threshold shift is the vacuum step of a blank, which is the same stack with a layer of HfO₂, less this stack's. The blank's layer has as many cations as this one. What HSE06 adds to the blank is taken from a blank with eight. No cell was tested for whether bonds still join the silica to the hafnia.", "check_against_measurements": "At this dose the method failed its check. With La, Al and Y, mean shifts from the blank were 0.165 V off, where predicting no shift gives 0.166, though the three came out in the measured order. From the stack with no layer, which wasn't the check's zero, they were 0.05 V off. The measured values were interpolated or scaled from other doses, and the other elements and quantities are unchecked at this one. Measured with Mg alone, in other stacks: −0.2 V (Ritzenthaler et al., ICICDT 2015) and −0.5 V (Sato et al., VLSI Symposium 2008), both at unknown doses. No measured shift was compared for W.", "limits": "There is no silicon channel, gate metal or fixed charge, and the layer was put at the interface by hand. The potentials have no explicit long-range electrostatics. PET-MAD's energies favour large dipoles more than r²SCAN's do, so it probably exaggerates differences between layers. The slab's free faces can set its gap. The melt's height is fixed by an assumed volume for each oxide, which the added thickness mostly repeats.", "note": "This is one small glass. Its step scatters from glass to glass by 0.6 to 1.2 V, depending on the layer, so only the mean of many is a prediction. A state's shares are as the DFT code divides it among the atoms, and another division would give other shares.", "zero_of_the_shifts": "The blank only adds HfO₂ to HfO₂, which should shift nothing, yet its vacuum step lies 0.21 ± 0.05 V from that of the stack with no layer, for an unknown cause. So the zero of these shifts is unsure by about that much, and those from the blank were mostly more negative than the measured ones.", "threshold_shift_of_all_cells_V": {"mean": -0.209, "standard_error": 0.069, "cells": 128, "mean_from_the_stack_with_no_layer": 0.004}, "r2SCAN": {"vacuum_step_hafnia_less_silica_eV": 0.421, "slab_gap_eV": 2.55, "highest_filled_state_shares": {"O": 0.96, "Si": 0.0, "Hf": 0.04, "Mg": 0.0, "W": 0.0}, "lowest_empty_state_shares": {"O": 0.38, "Si": 0.01, "Hf": 0.05, "Mg": 0.0, "W": 0.57}, "threshold_shift_V": -1.868, "largest_force_left_eV_per_angstrom": 0.707, "dopants": {"Mg": {"effective_coordination_number": 4.73, "oxygen_bond_angstrom": 2.058, "share_of_its_oxygens_on_Si": 0.5, "share_of_its_oxygens_on_Hf": 0.75}, "W": {"effective_coordination_number": 4.39, "oxygen_bond_angstrom": 1.81, "share_of_its_oxygens_on_Si": 0.22, "share_of_its_oxygens_on_Hf": 0.56}}, "Si_O_Si_bridges": 42, "oxygens_on_one_Si": 12, "O_O_bonds": 0}, "structure_from_the_learned_potentials": {"cell_angstrom": [10.5, 10.5, 28.0], "elements": "O Si O O O O Si O O O Si O O Si O O Si Si Si O O Si O O O Si Si O Si O O O Si O O Si Si O O Si O Si O Si O O O O Si Si O O Si O O Si O O Si O O O O O O O Si O O O Si O O O Hf O O O O O Hf O O Hf O O Hf O O O Hf O O O Hf O O O Hf O Hf O O O O O O O O O O O Hf O O Hf Hf Hf O O Hf O O Hf Hf Hf Hf Hf Hf Hf O O O Hf Hf Hf O O O O O O Hf O Mg O O O W O O O O O Mg W", "tags": "010010001011001101110100101100110100100110001000000100100001011101101111112212221112112212212112212111222112122222112122222121222111111121111212111111111111", "positions_angstrom": [[7.891, 5.193, 6.47], [9.143, 1.311, 10.768], [6.822, 0.282, 8.2], [1.609, 0.13, 8.151], [1.83, 2.147, 10.346], [0.536, 1.276, 6.029], [8.693, 3.921, 7.134], [8.406, 7.182, 8.172], [2.779, 9.286, 11.752], [0.491, 7.145, 8.064], [9.233, 4.685, 10.243], [7.841, 1.814, 9.987], [2.058, 3.404, 5.52], [9.74, 7.282, 9.11], [9.721, 6.214, 10.267], [7.021, 9.144, 10.204], [4.563, 2.6, 8.409], [9.223, 1.198, 15.737], [2.875, 3.472, 10.484], [7.784, 4.702, 11.013], [5.439, 8.671, 7.904], [9.498, 8.875, 11.522], [3.94, 5.146, 5.382], [1.858, 6.798, 5.791], [2.737, 4.893, 9.726], [4.308, 0.776, 6.08], [6.17, 4.887, 11.249], [0.305, 8.692, 12.462], [6.03, 9.64, 9.054], [7.02, 7.79, 5.997], [5.281, 8.384, 11.984], [4.082, 1.25, 14.073], [7.302, 1.797, 8.466], [9.882, 8.633, 9.963], [4.41, 7.724, 5.636], [0.564, 7.515, 6.468], [6.79, 9.129, 11.843], [9.622, 7.086, 5.84], [4.414, 2.258, 5.332], [1.603, 9.595, 12.808], [9.08, 10.412, 11.494], [1.221, 1.483, 8.953], [6.127, 2.892, 8.507], [3.434, 6.524, 6.118], [5.83, 3.516, 12.014], [3.928, 3.719, 7.454], [5.436, 10.142, 5.723], [4.317, 1.161, 7.672], [8.194, 6.815, 6.591], [3.628, 3.622, 5.866], [8.135, 2.38, 7.182], [2.059, 9.424, 14.358], [0.884, 2.815, 6.45], [3.536, 6.479, 7.728], [10.228, 1.248, 9.545], [1.424, 10.497, 6.529], [8.848, 4.271, 8.695], [2.868, 0.084, 5.792], [5.616, 8.594, 6.287], [0.003, 4.0, 10.948], [0.703, 9.109, 6.21], [5.945, 6.014, 12.45], [2.787, 3.595, 12.076], [4.65, 9.895, 9.946], [10.112, 3.799, 6.361], [4.134, 2.66, 9.928], [3.838, 6.043, 9.307], [1.507, 2.741, 7.966], [5.279, 5.414, 9.931], [8.143, 8.226, 12.174], [4.045, 8.746, 10.935], [3.602, 7.41, 10.145], [4.305, 4.997, 17.266], [8.328, 0.419, 16.811], [10.001, 0.492, 21.139], [8.253, 9.876, 20.852], [10.136, 0.315, 18.929], [6.501, 9.554, 22.664], [8.252, 7.152, 20.66], [8.249, 1.903, 20.653], [6.151, 0.705, 14.467], [6.105, 5.864, 15.224], [5.61, 10.351, 16.108], [4.75, 8.407, 22.241], [10.082, 5.974, 18.901], [6.413, 0.189, 18.964], [1.25, 8.408, 22.245], [1.25, 4.63, 20.855], [3.91, 7.433, 14.542], [4.75, 9.877, 20.849], [8.25, 3.154, 22.239], [3.059, 0.513, 18.952], [8.251, 4.628, 20.852], [9.134, 6.333, 16.306], [8.253, 6.334, 18.148], [3.002, 1.861, 22.608], [3.005, 7.113, 22.617], [5.228, 2.387, 17.269], [6.5, 5.741, 21.143], [2.128, 2.405, 16.816], [1.21, 7.075, 18.496], [1.373, 8.909, 17.702], [4.748, 4.629, 20.853], [6.497, 7.113, 22.612], [6.5, 1.862, 22.606], [2.811, 6.034, 19.081], [6.532, 0.021, 12.597], [4.747, 7.154, 20.657], [4.316, 8.201, 17.443], [4.748, 1.903, 20.652], [9.997, 1.86, 22.611], [1.25, 9.878, 20.852], [3.0, 0.492, 21.137], [1.247, 7.156, 20.662], [9.341, 2.757, 16.24], [8.27, 10.092, 18.524], [8.252, 8.406, 22.243], [0.835, 2.699, 12.338], [2.999, 9.554, 22.665], [1.247, 1.905, 20.655], [4.749, 3.154, 22.238], [10.002, 9.553, 22.668], [9.998, 7.111, 22.621], [2.527, 4.307, 16.278], [10.0, 5.744, 21.146], [1.403, 0.558, 17.883], [1.249, 3.156, 22.241], [6.502, 0.491, 21.137], [2.999, 5.744, 21.145], [4.631, 6.578, 18.485], [0.282, 0.642, 15.858], [2.955, 10.494, 16.478], [2.053, 6.596, 16.675], [2.207, 1.133, 14.864], [5.754, 3.931, 16.187], [4.816, 0.577, 17.775], [6.5, 4.302, 22.666], [6.453, 5.948, 18.958], [8.176, 8.246, 18.002], [0.553, 4.677, 15.88], [3.912, 4.06, 14.956], [10.0, 4.301, 22.668], [2.838, 8.425, 16.096], [2.998, 4.302, 22.668], [4.39, 3.101, 13.305], [6.263, 2.767, 14.561], [9.318, 2.236, 12.093], [8.294, 1.15, 14.411], [9.262, 4.565, 15.759], [1.313, 0.716, 12.815], [1.372, 2.877, 14.199], [6.556, 8.393, 14.309], [7.643, 4.517, 16.943], [8.758, 4.433, 14.078], [7.7, 3.009, 13.081], [5.575, 7.009, 13.991]]}, "structure_after_r2SCAN": {"cell_angstrom": [10.5, 10.5, 28.0], "elements": "O Si O O O O Si O O O Si O O Si O O Si Si Si O O Si O O O Si Si O Si O O O Si O O Si Si O O Si O Si O Si O O O O Si Si O O Si O O Si O O Si O O O O O O O Si O O O Si O O O Hf O O O O O Hf O O Hf O O Hf O O O Hf O O O Hf O O O Hf O Hf O O O O O O O O O O O Hf O O Hf Hf Hf O O Hf O O Hf Hf Hf Hf Hf Hf Hf O O O Hf Hf Hf O O O O O O Hf O Mg O O O W O O O O O Mg W", "tags": "010010001011001101110100101100110100100110001000000100100001011101101111112212221112112212212112212111222112122222112122222121222111111121111212111111111111", "positions_angstrom": [[7.891, 5.193, 6.47], [9.131, 1.311, 10.737], [6.822, 0.282, 8.2], [1.609, 0.13, 8.151], [1.815, 2.123, 10.338], [0.536, 1.276, 6.029], [8.693, 3.921, 7.134], [8.406, 7.182, 8.172], [2.642, 9.375, 11.523], [0.491, 7.145, 8.064], [9.235, 4.698, 10.243], [7.832, 1.839, 9.976], [2.058, 3.404, 5.52], [9.74, 7.282, 9.11], [9.761, 6.219, 10.265], [6.97, 9.139, 10.227], [4.563, 2.6, 8.409], [8.908, 0.951, 15.635], [2.832, 3.458, 10.48], [7.769, 4.784, 10.951], [5.439, 8.671, 7.904], [9.346, 8.877, 11.466], [3.94, 5.146, 5.382], [1.858, 6.798, 5.791], [2.707, 4.885, 9.726], [4.308, 0.776, 6.08], [6.174, 4.861, 11.262], [0.197, 8.645, 12.313], [6.03, 9.64, 9.054], [7.02, 7.79, 5.997], [5.157, 8.339, 11.904], [3.864, 1.064, 13.954], [7.302, 1.797, 8.466], [9.74, 8.665, 9.904], [4.41, 7.724, 5.636], [0.564, 7.515, 6.468], [6.649, 9.104, 11.858], [9.622, 7.086, 5.84], [4.414, 2.258, 5.332], [1.48, 9.572, 12.617], [8.978, 10.424, 11.468], [1.221, 1.483, 8.953], [6.127, 2.892, 8.507], [3.434, 6.524, 6.118], [5.872, 3.46, 11.982], [3.928, 3.719, 7.454], [5.436, 10.142, 5.723], [4.317, 1.161, 7.672], [8.194, 6.815, 6.591], [3.628, 3.622, 5.866], [8.135, 2.38, 7.182], [1.944, 9.26, 14.119], [0.884, 2.815, 6.45], [3.536, 6.479, 7.728], [10.217, 1.233, 9.517], [1.424, 10.497, 6.529], [8.848, 4.271, 8.695], [2.868, 0.084, 5.792], [5.616, 8.594, 6.287], [0.006, 4.005, 10.943], [0.703, 9.109, 6.21], [5.957, 5.962, 12.501], [2.735, 3.541, 12.072], [4.622, 9.914, 9.888], [10.112, 3.799, 6.361], [4.111, 2.674, 9.921], [3.811, 6.033, 9.314], [1.507, 2.741, 7.966], [5.237, 5.419, 9.977], [8.026, 8.231, 12.192], [3.964, 8.768, 10.846], [3.518, 7.418, 10.088], [3.841, 4.629, 17.011], [7.64, 0.114, 16.296], [9.229, -0.092, 20.802], [7.482, 9.291, 20.515], [9.301, -0.255, 18.593], [5.73, 8.969, 22.327], [7.48, 6.568, 20.323], [7.477, 1.318, 20.316], [6.051, 0.428, 14.605], [5.906, 5.873, 15.363], [4.955, 10.238, 16.063], [3.978, 7.822, 21.904], [9.31, 5.397, 18.705], [5.602, -0.176, 18.69], [0.478, 7.824, 21.908], [0.478, 4.045, 20.518], [3.709, 7.208, 14.292], [3.978, 9.292, 20.512], [7.478, 2.569, 21.902], [2.316, 0.05, 18.718], [7.479, 4.043, 20.516], [9.052, 6.072, 16.368], [7.563, 6.091, 18.072], [2.23, 1.276, 22.271], [2.233, 6.528, 22.28], [5.115, 2.24, 17.249], [5.729, 5.157, 20.806], [2.499, 2.108, 16.458], [0.455, 6.228, 17.857], [0.756, 8.196, 17.408], [3.976, 4.044, 20.516], [5.725, 6.529, 22.275], [5.728, 1.277, 22.269], [2.1, 5.495, 18.685], [6.365, -0.022, 12.624], [3.975, 6.569, 20.32], [3.834, 7.771, 17.146], [3.976, 1.318, 20.316], [9.225, 1.275, 22.274], [0.478, 9.293, 20.515], [2.228, -0.092, 20.8], [0.475, 6.571, 20.325], [8.966, 2.399, 16.395], [7.407, 9.809, 18.106], [7.48, 7.821, 21.906], [0.791, 2.696, 12.368], [2.227, 8.97, 22.328], [0.475, 1.32, 20.318], [3.977, 2.569, 21.901], [9.23, 8.968, 22.331], [9.226, 6.526, 22.284], [2.273, 4.051, 15.837], [9.228, 5.159, 20.809], [0.666, -0.354, 17.751], [0.477, 2.571, 21.904], [5.73, -0.094, 20.8], [2.227, 5.159, 20.808], [3.929, 6.192, 18.251], [-0.086, 0.356, 15.888], [2.371, 10.057, 16.377], [1.672, 6.174, 16.065], [2.127, 0.884, 14.818], [5.433, 3.715, 16.087], [4.047, 0.611, 17.61], [5.728, 3.717, 22.329], [5.752, 5.485, 18.637], [7.374, 7.954, 17.667], [0.282, 4.221, 16.581], [3.883, 3.977, 14.647], [9.228, 3.716, 22.332], [2.449, 8.036, 15.799], [2.226, 3.717, 22.331], [4.404, 2.844, 13.179], [6.098, 2.48, 14.537], [9.306, 2.252, 12.038], [8.264, 1.073, 14.173], [9.039, 4.229, 15.984], [1.156, 0.69, 12.736], [1.244, 2.87, 14.264], [6.286, 8.408, 14.318], [7.348, 4.312, 16.841], [8.774, 4.108, 14.258], [7.629, 2.719, 13.149], [5.441, 6.909, 14.02]]}, "run_times": ["melt and quench of 2 cells with the learned potential PET-MAD, 64 runs (156 atoms): 2,168 to 6,032 s each on 4 vCPUs (AMD EPYC, Intel Xeon).", "r²SCAN relaxation, 128 runs (156 atoms): 76 to 901 s each on 16 vCPUs (AMD EPYC, Intel Xeon).", "HSE06 single point, 4 runs (156 atoms): 387 to 695 s each on 16 vCPUs (AMD EPYC)."]}